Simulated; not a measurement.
{"formula": "KNpI6", "space_group": "C2/m", "property": "relaxed structure and formation energy", "method": {"name": "r²SCAN+rVV10", "program": "dft", "known_error": "On compounds of Pa to Cm in our tests, with or without rVV10, it missed over 50 measured formation enthalpies by 0.07 to 0.08 eV per atom and 147 volumes by 2.2% on average."}, "notes": ["A learned potential took the relaxation's first steps, and DFT finished it. No distortion of lower symmetry was looked for, except any that an order of spins or orbitals brings, so the crystal may be unstable against one.", "The values with spin–orbit coupling rest on a further run, with no atom moved and the spins started along c. All the others leave it out. With Pa to Cm we haven't tested the coupling's effect on the formation energy against measurement, and it can differ much between functionals and between programs.", "The hull is built from a list of measured and predicted phases of these elements, in the same method. Most of those were relaxed by a learned potential and then loosely by DFT, which in a few left the potential's cell as it was.", "In our tests the cohesive energies of Th to Cm missed by up to 1 eV per atom.", "A label such as I1 counts that element's sites, in the structure's order.", "The formation energy is relative to bcc K, α-Np and solid I₂.", "Our list of phases has no other structure of this formula, so none was compared.", "A partly filled 5f shell has several states in r²SCAN, and a calculation can end in one that is up to 0.1 eV per atom above the lowest, with another gap and another ranking of the magnetic orders.", "The moments on neptunium are the spins alone, without the orbital moment, which opposes the spin and is usually as large or larger. The real moments on neptunium, and their order, may be quite different, or they may vanish.", "Neptunium has no stable isotope, so this crystal is radioactive.", "Its gap is called direct or indirect in the zone of the magnetic cell, which is twice as large as the crystal's primitive cell and folds its bands. r²SCAN puts the filled 5f levels of neptunium too high and the empty ones too low, so the real gap may be much wider than r²SCAN's, as it was by 1.5 to 2 eV in our tests of three dioxides.", "r²SCAN+rVV10 can choose the wrong magnetic order, or give one to a crystal that really has none."], "structure": {"cell": {"a": 8.399, "b": 12.164, "c": 7.423, "beta": 106.23}, "sites": [["K", "2a", 0, 0, 0], ["Np", "2d", 0, 0.5, 0.5], ["I", "4i", 0.2425, 0, 0.6947], ["I", "8j", 0.1827, 0.3269, 0.7499]], "relaxed_in": "r²SCAN+rVV10", "before_relaxation": {"source": "a calculated one from the Alexandria database", "space_group": "C2/m", "cell": {"a": 8.584, "b": 13.002, "c": 7.723, "beta": 106.79}, "sites": [["K", "2a", 0, 0, 0], ["Np", "2d", 0, 0.5, 0.5], ["I", "4i", 0.238, 0, 0.6717], ["I", "8j", 0.1702, 0.3387, 0.751]]}}, "values": {"formation_energy_eV_per_atom": -1.028, "energy_above_hull_meV_per_atom": 119, "cohesive_energy_eV_per_atom": 2.85, "band_gap_eV": 0.3, "gap_is_direct": false, "least_direct_gap_eV": 0.43, "density_g_per_cm3": 4.73, "volume_Å3_per_atom": 45.51, "magnetic_order": "antiferromagnetic", "kind_of_order_is_decided_in_this_method": true, "net_moment_μB_per_formula_unit": 0.0, "formation_energy_with_spin_orbit_eV_per_atom": -1.032, "band_gap_with_spin_orbit_eV": 0.31, "dimensions_of_bonding": 2, "is_polar": false, "nearest_neighbours_Å": {"Np–I": 2.92, "K–I": 3.44}, "neighbours": {"K": "6 I (2 at 3.44 and 4 at 3.50 Å) [KI₆ octahedron, angles 74 to 106°]", "Np": "6 I (2 at 2.92 and 4 at 2.94 Å) [NpI₆ octahedron]", "I1": "1 Np at 2.92 Å and 1 K at 3.44 Å", "I2": "1 Np at 2.94 Å and 1 K at 3.50 Å"}, "lowest_mixture_of_other_formulas": [{"formula": "K2NpI6", "space_group": "P2_1/c", "share_of_atoms": 0.562, "formation_energy_eV_per_atom": -1.418, "structure_is_from": "Alexandria"}, {"formula": "NpI3", "space_group": "P6_3/m", "share_of_atoms": 0.25, "formation_energy_eV_per_atom": -1.396, "structure_is_by_analogy": true}, {"formula": "I2", "share_of_atoms": 0.188}], "energy_above_that_mixture_meV_per_atom": 119}, "notes_on_the_results": {"notes": ["The strongest bonds, judged by their lengths, form layers, and the shortest contact between those is I–I at 4.03 Å.", "Spin–orbit coupling changes the gap by at most a third, and on average narrows the direct gaps by under a third of the least one, so the bands are taken not to be inverted by it."]}, "run_times": {"relaxation_and_ground_state": ["The learned potential PET-OMat, first guess at the structure, which DFT may not use (8 atoms): 9 s on 4 vCPUs (AMD EPYC).", "r²SCAN+rVV10 single point, 2 runs (8 atoms): 39 s (84 k-points, light settings) and 2.0 min (3×3×3 k-mesh, spin-polarised) on 4 vCPUs (Intel Xeon).", "r²SCAN+rVV10 single point, 13 runs (spin-polarised, light settings): from 16 s (8 atoms, 100 k-points) to 2.9 min (16 atoms, 48 k-points) on 16 vCPUs, summing to 11 min.", "r²SCAN+rVV10 relaxation, 7 runs (spin-polarised): from 1.7 min (8 atoms, 256 k-points, 2 steps) to 28 min (16 atoms, 144 k-points, 8 steps) on 16 vCPUs, summing to 67 min.", "r²SCAN+rVV10 single point with band energies, 4 runs (16 atoms, spin-polarised): from 81 s (20 k-points, bands at 13 k-points) to 4.9 min (144 k-points, bands at 94 k-points) on 16 vCPUs, summing to 13 min.", "r²SCAN+rVV10+SOC single point with band energies, 2 runs (16 atoms, 20 k-points): 5.2 min (bands at 13 k-points) and 38 min (with a search for the band edges over many further k-points) on 16 vCPUs (AMD EPYC).", "Together these used 36 vCPU-hours."]}}